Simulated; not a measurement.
{"formula": "Hf2MoCr3", "space_group": "R-3m", "property": "electric field gradients and quadrupole couplings", "method": {"name": "r²SCAN", "program": "dft", "known_error": "In our tests on 74 crystals, none a known magnet or with a U, 83 quadrupole couplings lay typically 10% from the measured ones, but small ones can be far off, and in four salts with nearly degenerate d orbitals Fe's Mössbauer splittings were mostly 1.6 to 3 times too large."}, "notes": ["The gradients are for atoms at rest. Vzz is the tensor's principal value of largest size. A coupling is the size of eQVzz/h, for the isotope's tabulated quadrupole moment Q (Stone, IAEA, INDC(NDS)-0833, 2021).", "Spin–orbit coupling is left out, which can move the gradients at and beside Hf. In our tests it moved some heavy elements' by next to nothing, and Bi's in Bi₂Se₃ by over half.", "The gradients are those of the magnetic state, whose order, uneven filling of the orbitals or slight distortion can give a site a gradient or an asymmetry that the structure's symmetry forbids. Where it makes a site's atoms differ, the largest is given. An NQR line leaves out the hyperfine field of that order, which would split it.", "The remaining notes are on the crystal's structure and ground state.", "r²SCAN puts the magnetic metals Cr, Fe and Co too low in energy beside many of their compounds, so one that has been made can seem unstable, most of all where that element is among its competing phases.", "r²SCAN can give a metal moments that are too large, or that the real one lacks, and can choose the wrong order."], "caution": "Some of these results are doubtful; see the notes after them.", "values": {"sites": {"Hf": {"Vzz_1e21_V_per_m2": 3.01, "asymmetry": 0.34, "isotope": "177Hf", "quadrupole_coupling_size_MHz": 245, "highest_NQR_line_MHz": 52.0}, "Mo": {"Vzz_1e21_V_per_m2": 4.34, "asymmetry": 0.48, "isotope": "95Mo", "quadrupole_coupling_size_MHz": 2.31, "highest_NQR_line_MHz": 0.666}, "Cr": {"Vzz_1e21_V_per_m2": -1.29, "asymmetry": 0.91, "isotope": "53Cr", "quadrupole_coupling_size_MHz": 4.68, "highest_NQR_line_MHz": 2.64}}}, "structure": {"cell": {"a": 5.129, "c": 12.561}, "sites": [["Hf", "6c", 0, 0, 0.3756], ["Mo", "3a", 0, 0, 0], ["Cr", "9d", 0.5, 0, 0.5]], "relaxed_in": "r²SCAN", "starting_structure": "a calculated one from the Alexandria database"}, "ground_state": {"method": "r²SCAN", "program": "dft", "energy_above_hull_meV_per_atom": 83, "magnetic_order": "antiferromagnetic"}, "notes_on_the_results": {"notes": ["By Löwdin's projections, Cr's d orbitals hold 5.13 electrons, and dxy + dx²−y² − (dxz + dyz)/2 − dz² is −0.03, with z along the axis of Vzz. These counts move charge from anions to cations, so they compare only between sites with like neighbours, and to about 0.03 electron. A positive imbalance makes Vzz more positive, but uneven p orbitals, which aren't counted, often outweigh it.", "At Hf and Mo, a coarser mesh of k-points may change the gradient by up to a quarter, or by 0.04 × 10²¹ V/m² where it is small.", "Where the asymmetry is near 1, Vzz's sign and axis say little.", "The remaining notes are on the crystal's structure and ground state.", "In its magnetic order, a distortion strains the crystal by up to 1.8% and shifts atoms by up to 0.01 Å, which is averaged out in the structure that is given."]}, "run_times": {"this_property": ["r²SCAN single point with electric field gradients, 2 runs (12 atoms, spin-polarised): 92 s (490 k-points) and 2.7 min (972 k-points) on 16 vCPUs (AMD EPYC).", "r²SCAN single point (12 atoms, 490 k-points, spin-polarised): 2.0 min on 16 vCPUs (AMD EPYC).", "Together these used 1.7 vCPU-hours."]}}